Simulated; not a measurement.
{"molecule": "Ta(OEt)3", "what": "How triethoxotantalum ionises, takes up an electron and breaks into ions, in the gas", "formula": "C6H15O3Ta", "ligands": {"OEt": "ethoxo"}, "about": "Each species is calculated as one molecule in vacuum, in its lowest form found. Molecules are chosen to fill series, and some have never been made.", "series": ["The ions of M(OEt)3, in the gas", "The ions of TaX3, in the gas", "The ions of TaCl₃₋ₙ(OEt)ₙ, in the gas", "The ions of Ta(OEt)ₙ, in the gas", "Ions by the loss of OEt from M(OEt)3, in the gas", "Ions by the loss of X from TaX3, in the gas", "Ions by the loss of OEt from Ta(OEt)ₙ, in the gas"], "method": {"program": "PySCF 2.15.1, with density fitting. Our own code converges most of its orbitals, by direct minimisation, moves the atoms, and does some of its sums in a faster order.", "structures": "Relaxed in ωB97X-D3(BJ) and def2-TZVP (def2-SVP on C and H past 12 atoms), with core potentials beyond Kr, and with diffuse s and p functions for an anion. Differences of its forces gave the harmonic vibrations. Hirshfeld's charges and spins rest on spherical, spin-restricted Hartree–Fock atoms in their ground configurations, with fractional fillings.", "search": "A neutral's shapes, conformers and spins were searched with the learned potential OrbMol-v2, and then with DFT. Each ion was relaxed in its likely spins, first in def2-SVP, from the neutral's structure, from forms that the potential proposed and, with up to 8 atoms, from stretched and bent ones. It's the lowest form that any start reached, even if its bonds changed. Other isomers weren't searched for, and may lie lower.", "energies": "Differences of single points on those structures, with all electrons and scalar relativity (X2C), in x2c-TZVPPall with diffuse s, p and d functions (on H, x2c-TZVPall with a diffuse s). Each electronic state is the lowest found in ωB97X-D3(BJ), and the other methods start from it. Open shells are unrestricted, and so is a singlet where that was found to lower it. The main method is ωB97M-V, whose VV10 term is added after convergence, and B2GP-PLYP is a double hybrid. Each species has the spin that is lowest in ωB97M-V, unless all three other functionals put another lower. PBE0, and r²SCAN more so, tend to spread a hole or an extra electron too widely, which makes such ions too stable. An anion counts only if it holds its electron, in ωB97M-V and at its own structure, since the energy of one that doesn't depends on the basis.", "shared_terms": "Every method's value includes the same spin–orbit shift, from two-component X2C with Boettger's screening, in a split-valence basis, with 30% exact and 70% non-collinear Slater exchange, whose spin part is scaled where a transition metal's spin would otherwise change. In tests that scaling itself lowered a state by up to 0.14 eV (2% of an ionisation energy), and which states had it isn't recorded. The shift can also miss much of a degenerate level's lowering, which matters most in small radicals of heavy metals. Adiabatic values and thresholds are for 0 K, with the same unscaled zero-point energies. Vertical ones have none. An affinity is positive where the anion lies below the neutral.", "neutrals_whose_search_was_refined_in_PBE0-D3(BJ)_in_dft": ["Ta(OEt)3", "OEt"]}, "checks_against_measurements": ["On 24 measured vertical ionisation energies of transition metals' compounds (d⁰ and d¹⁰ halides and oxides, metallocenes and two carbonyls), ωB97M-V is off by a mean of 0.22 eV (2.3%), which passes the limit of 5% that was set beforehand, as do its trends. It had no case like this one, so this counts as unchecked.", "On 23 measured adiabatic ionisation energies of transition metals' compounds (small oxides, carbonyls, Cp compounds and three monofluorides), ωB97M-V is off by a mean of 0.22 eV (2.9%), which passes the limit of 5% that was set beforehand, as do its trends. It had no case like this one, so this counts as unchecked.", "On 36 measured adiabatic electron affinities of transition metals' compounds (mostly oxides and carbonyls, with only two halides), ωB97M-V is off by a mean of 0.20 eV (9.8%), which passes the limit of 12% that was set beforehand, as do its trends. It had no case like this one, so this counts as unchecked.", "On 14 measured vertical detachment energies (two thirds of them of metal halides' closed-shell anions), ωB97M-V is off by a mean of 0.13 eV (2.7%), but that is too few to judge. It gave no value for 1 more. Its mean signed error is -2.0%, and its largest is 0.22 eV. Its differences between related molecules are 17% off, and 5 of the 5 that are clearly not zero have the right sign. The other methods' mean errors are PBE0-D3(BJ) 11.1% on 14, r²SCAN-D4 15.0% on 14, B2GP-PLYP-D3(BJ) 5.4% on 14, CCSD(T) 1.2% on 14.", "On 16 measured thresholds of dissociative ionisation (of halomethanes, three hydrides and three carbonyls), ωB97M-V is off by a mean of 0.25 eV (2.1%), which passes the limit of 3% that was set beforehand, as do its trends. It had no case like this one, so this counts as unchecked.", "Vertical affinities and the other thresholds have no check of their own."], "check_of_the_search": "120 of these molecules, of up to 25 atoms, were drawn at random and calculated again from other starts, with twice the search. Of 63 main-group ones, 59 kept their ionisation energies and adiabatic affinity within 0.05 eV (about 0.5% of an ionisation energy), and in 1 a value changed by over 0.2 eV or only one search found the ion. Of 57 with a transition metal, 54 kept their ionisation energies and adiabatic affinity within 0.05 eV (about 0.5% of an ionisation energy), and in none a value changed by over 0.2 eV or only one search found the ion.", "check_in_a_second_code": "Psi4 1.11 repeated ωB97M-V's single points for 56 small molecules drawn at random, from its own first guess and with no search for the electronic state. Of 99 adiabatic ionisation energies and affinities, 88 agree within 0.02 eV (about 0.2% of an ionisation energy, or 1% of an affinity), and 9 differ by over 0.1 eV. In 8 of those Psi4's total energies are the higher, as they would be if it stopped in a higher state. The median difference is 0.3 meV. ", "doubts": ["Some of these results are doubtful; see the notes after them."], "ionisation": {"vertical_ionisation_energy": {"eV": {"ωB97M-V": 5.76, "PBE0-D3(BJ)": 5.55, "r²SCAN-D4": 5.44, "B2GP-PLYP-D3(BJ)": 5.61}, "agreement": "They agree on its sign, and span 0.32 eV (6% of ωB97M-V's).", "of_which_eV": {"spin–orbit": 0.03}}, "adiabatic_ionisation_energy": {"eV": {"ωB97M-V": 5.63, "PBE0-D3(BJ)": 5.43, "r²SCAN-D4": 5.32, "B2GP-PLYP-D3(BJ)": 5.49}, "agreement": "They agree on its sign, and span 0.31 eV (6% of ωB97M-V's).", "of_which_eV": {"zero-point": 0.03, "spin–orbit": 0.02}}, "the_ion's_relaxation_from_the_neutral's_structure_in_ωB97M-V_eV": -0.15, "the_orbital_that_is_emptied_in_ωB97M-V": {"percent_on": {"Ta 5d": 58, "Ta 6s": 39}, "rms_radius_Å": 1.7, "without_that_electron_it_is_a": "doublet"}}, "attachment": {"adiabatic_electron_affinity": {"eV": {"ωB97M-V": -0.42, "PBE0-D3(BJ)": -0.36, "r²SCAN-D4": -0.27, "B2GP-PLYP-D3(BJ)": -0.53}, "agreement": "They agree on its sign, and span 0.26 eV (62% of ωB97M-V's).", "of_which_eV": {"zero-point": 0.07, "spin–orbit": -0.02}}, "anion's_vertical_detachment_energy": {"eV": {"ωB97M-V": 0.43, "PBE0-D3(BJ)": 0.43, "r²SCAN-D4": 0.38, "B2GP-PLYP-D3(BJ)": 0.4}, "agreement": "They agree on its sign, and span 0.05 eV (12% of ωB97M-V's).", "of_which_eV": {"spin–orbit": -0.01}}, "the_extra_electron's_orbital_in_the_relaxed_anion_in_ωB97M-V": {"percent_on": {"Ta 5d": 87, "Ta 6s": 4, "O 2p": 4}, "rms_radius_Å": 1.5, "note": "One of the two states is a broken-symmetry singlet, which can make this orbital too local.", "without_that_electron_it_is_a": "singlet"}, "notes": ["At the neutral's structure, Ta(OEt)3⁻ isn't bound in these calculations, so no vertical affinity is given.", "In ωB97M-V the anion lies above the neutral and a free electron, so it's at best metastable."]}, "breaking": {"a_threshold_is": "The least energy that an electron has to bring, for two parts at rest in their lowest forms. An ion can appear later than that, since no barrier or rate of breaking is calculated, and attachment happens only at the molecule's resonances, which aren't calculated either. A negative threshold means that the step gives out energy. To break a bond into neutrals or an ion pair, an electron usually has to excite the molecule first, which can take several eV more than the energy given. Only the breaks that are listed were calculated, and another, such as one within a ligand or the loss of H2 or HX, may need less.", "breaks": [{"parts": [{"species": "Ta(OEt)2", "name": "diethoxotantalum", "spins": {"Ta(OEt)2": "doublet", "Ta(OEt)2⁺": "singlet", "Ta(OEt)2⁻": "triplet"}, "in_ωB97M-V_eV": {"adiabatic ionisation energy": 6.52, "adiabatic electron affinity": 0.29}}, {"species": "OEt", "name": "ethoxyl radical", "spins": {"OEt": "doublet", "OEt⁺": "singlet", "OEt⁻": "singlet"}, "in_ωB97M-V_eV": {"adiabatic ionisation energy, to OEt⁺ (rearranged)": 6.28, "adiabatic electron affinity": 1.55}, "notes": ["OEt⁺ has 1 stretched or broken C–H bond (1.89 Å) and 1 new O–H contact at a bonding distance (0.98 Å).", "In the search's def2-SVP, the lowest form with the neutral's bonds is a triplet 3.9 eV higher, which may not be a minimum."]}], "thresholds": [{"bond dissociation energy at 0 K": "Ta(OEt)3 → Ta(OEt)2 + OEt", "eV": {"ωB97M-V": 4.71, "PBE0-D3(BJ)": 4.72, "r²SCAN-D4": 4.62, "B2GP-PLYP-D3(BJ)": 4.91}, "agreement": "They agree on its sign, and span 0.29 eV (6% of ωB97M-V's).", "of_which_eV": {"zero-point": -0.15, "spin–orbit": -0.14}}, {"dissociative ionisation": "e⁻ + Ta(OEt)3 → Ta(OEt)2⁺ + OEt + 2 e⁻", "eV": {"ωB97M-V": 11.24, "PBE0-D3(BJ)": 11.02, "r²SCAN-D4": 10.95, "B2GP-PLYP-D3(BJ)": 11.36}, "agreement": "They agree on its sign, and span 0.41 eV (4% of ωB97M-V's).", "of_which_eV": {"zero-point": -0.14, "spin–orbit": -0.03}, "dissociation_energy_of_Ta(OEt)3⁺_into_these_in_ωB97M-V_eV": 5.61}, {"dissociative ionisation": "e⁻ + Ta(OEt)3 → Ta(OEt)2 + OEt⁺ (rearranged) + 2 e⁻", "eV": {"ωB97M-V": 10.99, "PBE0-D3(BJ)": 11.13, "r²SCAN-D4": 11.06, "B2GP-PLYP-D3(BJ)": 11.2}, "agreement": "They agree on its sign, and span 0.21 eV (2% of ωB97M-V's).", "of_which_eV": {"zero-point": -0.03, "spin–orbit": -0.14}, "dissociation_energy_of_Ta(OEt)3⁺_into_these_in_ωB97M-V_eV": 5.37}, {"dissociative attachment": "e⁻ + Ta(OEt)3 → Ta(OEt)2⁻ + OEt", "eV": {"ωB97M-V": 4.42, "PBE0-D3(BJ)": 4.31, "r²SCAN-D4": 4.42, "B2GP-PLYP-D3(BJ)": 4.7}, "agreement": "They agree on its sign, and span 0.39 eV (9% of ωB97M-V's).", "of_which_eV": {"zero-point": -0.2, "spin–orbit": 0.05}, "dissociation_energy_of_Ta(OEt)3⁻_into_these_in_ωB97M-V_eV": 4.0}, {"dissociative attachment": "e⁻ + Ta(OEt)3 → Ta(OEt)2 + OEt⁻", "eV": {"ωB97M-V": 3.17, "PBE0-D3(BJ)": 3.26, "r²SCAN-D4": 3.12, "B2GP-PLYP-D3(BJ)": 3.3}, "agreement": "They agree on its sign, and span 0.18 eV (6% of ωB97M-V's).", "of_which_eV": {"zero-point": -0.14, "spin–orbit": -0.14}, "dissociation_energy_of_Ta(OEt)3⁻_into_these_in_ωB97M-V_eV": 2.74}, {"ion pair": "e⁻ + Ta(OEt)3 → Ta(OEt)2⁺ + OEt⁻ + e⁻", "eV": {"ωB97M-V": 9.69, "PBE0-D3(BJ)": 9.56, "r²SCAN-D4": 9.46, "B2GP-PLYP-D3(BJ)": 9.75}, "agreement": "They agree on its sign, and span 0.29 eV (3% of ωB97M-V's).", "of_which_eV": {"zero-point": -0.13, "spin–orbit": -0.03}}]}], "notes": ["In ωB97M-V the lowest dissociative ionisation here is e⁻ + Ta(OEt)3 → Ta(OEt)2 + OEt⁺ (rearranged) + 2 e⁻, at 10.99 eV. Another is lower in PBE0-D3(BJ) and r²SCAN-D4.", "Of the thresholds given, the lowest whose ion keeps its own bonds is e⁻ + Ta(OEt)3 → Ta(OEt)2⁺ + OEt + 2 e⁻, at 11.24 eV.", "In ωB97M-V the lowest dissociative attachment here is e⁻ + Ta(OEt)3 → Ta(OEt)2 + OEt⁻, at 3.17 eV. It's the lowest in the other methods too."]}, "structures": [{"species": "Ta(OEt)3", "spin": "singlet", "in_ωB97X-D3(BJ)": {"parts": [{"part": "Ta", "count": 1, "Hirshfeld_charge_e": 0.37}, {"part": "OEt", "count": 3, "distances_Å": {"Ta–O": 1.854}, "Hirshfeld_charge_e": -0.12}], "angles_degrees": {"O–Ta–O": [120]}, "zero_point_energy_eV": 5.757, "atoms_Å": "Ta 0.000 0.000 0.000; C -0.077 2.509 -2.992; C -0.381 2.830 -1.538; O -0.256 1.685 -0.731; H -0.177 3.411 -3.616; H 0.951 2.126 -3.095; H -0.772 1.744 -3.371; H 0.311 3.600 -1.155; H -1.407 3.219 -1.430; C 0.931 -1.763 -3.436; C 0.878 -2.373 -2.046; O 0.509 -1.413 -1.088; H 1.667 -0.944 -3.470; H -0.053 -1.357 -3.717; H 1.221 -2.522 -4.180; H 1.861 -2.786 -1.762; H 0.147 -3.198 -2.010; C -0.816 1.127 3.700; C -0.487 -0.272 3.206; O -0.252 -0.280 1.820; H 0.017 1.816 3.491; H -1.718 1.511 3.200; H -0.996 1.118 4.787; H -1.317 -0.966 3.420; H 0.413 -0.662 3.711"}}, {"species": "Ta(OEt)3⁺", "spin": "doublet", "⟨S²⟩_in_ωB97M-V": 0.75, "starts_relaxed": {"by the learned potential": 36, "by DFT": 3}, "in_ωB97X-D3(BJ)": {"parts": [{"part": "Ta", "count": 1, "Hirshfeld_charge_e": 0.93, "Hirshfeld_spin": 0.98}, {"part": "OEt", "count": 3, "distances_Å": {"Ta–O": 1.826}, "Hirshfeld_charge_e": 0.02, "Hirshfeld_spin": 0.01}], "angles_degrees": {"O–Ta–O": [120]}, "zero_point_energy_eV": 5.784, "atoms_Å": "Ta 0.000 0.000 0.000; C -0.070 2.646 -2.958; C -0.385 2.870 -1.494; O -0.241 1.646 -0.752; H -0.186 3.592 -3.507; H 0.967 2.300 -3.091; H -0.756 1.908 -3.402; H 0.295 3.600 -1.030; H -1.420 3.210 -1.340; C 0.923 -1.962 -3.370; C 0.896 -2.463 -1.942; O 0.507 -1.409 -1.044; H 1.649 -1.142 -3.489; H -0.071 -1.611 -3.686; H 1.223 -2.782 -4.040; H 1.884 -2.813 -1.606; H 0.172 -3.279 -1.802; C -0.813 1.052 3.774; C -0.495 -0.315 3.210; O -0.266 -0.241 1.792; H 0.023 1.751 3.615; H -1.723 1.469 3.316; H -0.985 0.970 4.858; H -1.322 -1.026 3.356; H 0.415 -0.746 3.653"}}, {"species": "Ta(OEt)3⁻", "spin": "doublet", "⟨S²⟩_in_ωB97M-V": 0.76, "spins_relaxed": ["doublet", "quartet"], "starts_relaxed": {"by the learned potential": 72, "by DFT": 6}, "in_ωB97X-D3(BJ)": {"parts": [{"part": "Ta", "count": 1, "Hirshfeld_charge_e": 0.07, "Hirshfeld_spin": 0.91}, {"part": "OEt", "count": 1, "distances_Å": {"Ta–O": 1.985}, "Hirshfeld_charge_e": -0.39, "Hirshfeld_spin": 0.07}, {"part": "OEt", "count": 2, "distances_Å": {"Ta–O": 1.922}, "Hirshfeld_charge_e": -0.34, "Hirshfeld_spin": 0.01}], "angles_degrees": {"O–Ta–O": [101, 103, 155]}, "zero_point_energy_eV": 5.687, "atoms_Å": "Ta 0.000 0.000 0.000; C 1.078 2.547 -2.586; C 0.611 2.742 -1.144; O -0.350 1.793 -0.776; H 1.809 3.322 -2.882; H 1.546 1.556 -2.695; H 0.218 2.591 -3.274; H 1.494 2.704 -0.472; H 0.175 3.759 -1.034; C 1.699 -1.600 -3.484; C 0.838 -2.089 -2.321; O 0.331 -1.029 -1.589; H 2.558 -1.025 -3.103; H 1.112 -0.939 -4.142; H 2.078 -2.448 -4.082; H 1.443 -2.754 -1.672; H 0.002 -2.704 -2.715; C 0.251 1.468 3.961; C 0.067 0.130 3.249; O -0.103 0.306 1.888; H 1.142 1.986 3.572; H -0.622 2.117 3.785; H 0.372 1.325 5.050; H -0.814 -0.395 3.672; H 0.948 -0.516 3.445"}}], "notes_on_the_results": {"doubts": ["In the reference determinant of B2GP-PLYP-D3(BJ), Ta(OEt)3⁻ is a mixture of spins (⟨S²⟩ is 1.01, against 0.75 for a pure doublet), which makes B2GP-PLYP-D3(BJ) less sure.", "The methods disagree on the spin of Ta(OEt)2: the quartet is lower in PBE0-D3(BJ), by up to 0.06 eV. The relaxed Ta(OEt)2 is taken as the doublet in every method.", "The triplet of Ta(OEt)2⁺ lies too close to its singlet to be sure of its spin.", "In ωB97M-V, Ta(OEt)2⁺ is a mixture of spins (⟨S²⟩ is 0.63, against 0.00 for a pure singlet), and no energy is corrected for that.", "The methods disagree on the spin of Ta(OEt)2⁻: the singlet is lower in r²SCAN-D4, by up to 0.07 eV. The relaxed Ta(OEt)2⁻ is taken as the triplet in every method.", "In the reference determinant of B2GP-PLYP-D3(BJ), Ta(OEt)2⁻ is a mixture of spins (⟨S²⟩ is 2.17, against 2.00 for a pure triplet), which makes B2GP-PLYP-D3(BJ) less sure.", "OEt keeps 1 imaginary mode, of up to 64i cm⁻¹, which pushing the atoms that way didn't remove.", "In ωB97M-V, Ta(OEt)3 at the anion's structure is a mixture of spins (⟨S²⟩ is 0.39, against 0.00 for a pure singlet), and no energy is corrected for that."]}, "run_times": ["ωB97X-D3(BJ) relaxations of a neutral species, with its vibrations, and its single points in four functionals and with spin–orbit coupling, and its ions at that structure, its Hartree–Fock orbitals and its dipole in small fields, in PySCF (25 atoms): 2,352 s on 16 vCPUs (Intel Xeon).", "search over the ions' shapes, conformers and spins, with the learned potential OrbMol-v2, 3 runs (8 to 25 atoms): 68 to 211 s each on 4 vCPUs (AMD EPYC, Intel Xeon).", "ωB97X-D3(BJ) relaxations of a cation, with its vibrations, and its single points in four functionals and with spin–orbit coupling, in PySCF (25 atoms): 1,084 s on 16 vCPUs (AMD EPYC).", "ωB97X-D3(BJ) relaxations of an anion, with its vibrations, and its single points in four functionals and with spin–orbit coupling, in PySCF (25 atoms): 3,111 s on 16 vCPUs (AMD EPYC).", "search over shapes, conformers and spins, with the learned potential OrbMol-v2 (17 atoms): 58 s on 4 vCPUs (AMD EPYC).", "ωB97X-D3(BJ) relaxations of a neutral species, with its vibrations, and its single points in four functionals and with spin–orbit coupling, and its ions at that structure, its Hartree–Fock orbitals and its dipole in small fields, in PySCF (17 atoms): 1,534 s on 8 vCPUs (AMD EPYC).", "ωB97X-D3(BJ) relaxations of a cation, with its vibrations, and its single points in four functionals and with spin–orbit coupling, in PySCF (17 atoms): 1,778 s on 8 vCPUs (AMD EPYC).", "ωB97X-D3(BJ) relaxations of an anion, with its vibrations, and its single points in four functionals and with spin–orbit coupling, in PySCF (17 atoms): 2,004 s on 8 vCPUs (AMD EPYC).", "ωB97X-D3(BJ) relaxations of a neutral species, with its vibrations, and its single points in four functionals and with spin–orbit coupling, and its ions at that structure, its Hartree–Fock orbitals and its dipole in small fields, in PySCF (8 atoms): 363 s on 4 vCPUs (AMD EPYC).", "ωB97X-D3(BJ) relaxations of a cation, with its vibrations, and its single points in four functionals and with spin–orbit coupling, in PySCF (8 atoms): 271 s on 4 vCPUs (AMD EPYC).", "ωB97X-D3(BJ) relaxations of an anion, with its vibrations, and its single points in four functionals and with spin–orbit coupling, in PySCF (8 atoms): 289 s on 4 vCPUs (AMD EPYC).", "a repeat of two charges' ωB97M-V single points, for the orbital between them, in PySCF (25 atoms): 394 s on 16 vCPUs (Intel Xeon)."]}